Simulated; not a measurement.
{"material": "amorphous SiO₂/largely crystalline HfO₂ with an oxide layer of 50% Ce and 50% Sc", "family": "dipole layers between amorphous silica and largely crystalline hafnia", "design": {"dopant": "Sc", "codopant": "Ce", "share": 50}, "added_cations_1e14_per_cm2": {"Ce": 3.63, "Sc": 3.63}, "method": "Learned potentials made this structure. NEP89 quenched the two films, and PET-MAD relaxed them, and then, with every mass set to 25 u, melted the middle of the stack at 5000 K, held it at 3200 K for 4.5 ps, cooled it to 1400 K in 9 ps and then to 100 K, and relaxed it. r²SCAN at 500 eV (PAW, Γ point, dipole correction) then relaxed it for up to 12 steps, towards 0.12 eV/Å. Atoms tagged 0 stayed where the potentials put them, and those tagged 2 moved as one body. The undoped stacks' and crystalline oxides' values were calculated beforehand in the DFT code, with the same PAW files. A threshold shift is the vacuum step of a blank, which is the same stack with a layer of HfO₂, less this stack's.", "check_against_measurements": "This method missed its check: for six elements, differences between mean shifts were 0.32 V off, where 0.25 was allowed and predicting no change gives 0.44. That supports a large change's direction, and not its size. The other quantities are unchecked. No measured shift was compared for Ce. Measured with Sc alone, in other stacks: −0.05 V for a whole film of its oxide, with fixed charge taken out (Adachi et al., ECS Transactions 11(4), 157, 2007).", "limits": "There is no silicon channel, gate metal or fixed charge, and the layer was put at the interface by hand. The potentials have no explicit long-range electrostatics. PET-MAD's energies favour large dipoles more than r²SCAN's do, so it probably exaggerates differences between layers. The slab's free faces can set its gap. The melt's height is fixed by an assumed volume for each oxide, which the added thickness mostly repeats.", "note": "This is one small glass. Its step scatters from glass to glass by 0.6 to 1.2 V, depending on the layer, so only the mean of many is a prediction. A state's shares are as the DFT code divides it among the atoms, and another division would give other shares.", "zero_of_the_shifts": "The blank only adds HfO₂ to HfO₂, which should shift nothing, yet its vacuum step lies 0.26 ± 0.05 V from that of the stack with no layer, for an unknown cause. So the zero of these shifts is unsure by about that much, and those from the blank were mostly more negative than the measured ones.", "threshold_shift_of_all_cells_V": {"mean": -0.417, "standard_error": 0.062, "cells": 126, "mean_from_the_stack_with_no_layer": -0.152}, "r2SCAN": {"vacuum_step_hafnia_less_silica_eV": -1.353, "slab_gap_eV": 1.214, "highest_filled_state_shares": {"O": 0.93, "Si": 0.02, "Hf": 0.01, "Ce": 0.03, "Sc": 0.01}, "lowest_empty_state_shares": {"O": 0.03, "Si": 0.0, "Hf": 0.0, "Ce": 0.97, "Sc": 0.0}, "threshold_shift_V": -0.646, "largest_force_left_eV_per_angstrom": 0.282, "dopants": {"Ce": {"effective_coordination_number": 4.15, "oxygen_bond_angstrom": 2.184, "share_of_its_oxygens_on_Si": 0.67, "share_of_its_oxygens_on_Hf": 0.07}, "Sc": {"effective_coordination_number": 5.02, "oxygen_bond_angstrom": 2.09, "share_of_its_oxygens_on_Si": 0.6, "share_of_its_oxygens_on_Hf": 0.35}}, "Si_O_Si_bridges": 37, "oxygens_on_one_Si": 22, "O_O_bonds": 0}, "HSE06_on_that_structure": {"vacuum_step_hafnia_less_silica_eV": -1.455, "slab_gap_eV": 2.647}, "structure_from_the_learned_potentials": {"cell_angstrom": [10.5, 10.5, 29.0], "elements": "O O O O Si O O Si O O O Si O O Si O O Si O O O O O O O O O O Si O Si O Si O O Si O Si O O O O Si O Si O O Si O O Si Si Si O O Si O O O O O Si Si O Si Si O Si Si Si O O O O O O O O O O O Hf Hf O Hf Hf O O O O O O O O O O O O O Hf O Hf O Hf O O O Hf O O O O Hf O O O O O Hf O Hf O Hf Hf Hf Hf Hf Hf Hf Hf O O O Hf Hf O O Hf O O O Hf O Hf Ce O Ce O O O Ce O Sc O O Sc O O O Ce O O Sc O Sc O", "tags": "1011110101001111001100110100100110001000100101010101011100000001010010011121111122212121112221212222221212111222111122121121111121221222222211121111111111111111111111", "positions_angstrom": [[1.608, 1.928, 10.032], [8.316, 8.392, 5.429], [4.312, 5.864, 12.718], [2.873, 1.378, 12.363], [3.059, 2.197, 10.978], [6.204, 4.762, 11.204], [6.318, 6.711, 5.251], [3.193, 6.156, 14.004], [1.421, 1.264, 5.505], [7.144, 9.488, 12.354], [6.534, 1.057, 5.93], [5.37, 5.598, 5.942], [6.292, 0.345, 10.249], [4.152, 5.373, 9.787], [7.527, 10.138, 10.983], [8.539, 4.14, 12.276], [9.181, 1.003, 5.571], [1.27, 0.757, 8.802], [8.773, 5.889, 14.651], [3.63, 2.669, 15.8], [0.269, 9.429, 5.705], [5.67, 9.144, 5.737], [6.587, 7.729, 14.741], [3.692, 9.919, 10.067], [2.613, 5.385, 7.546], [8.866, 0.532, 11.079], [7.86, 4.992, 8.107], [8.038, 2.604, 7.287], [4.575, 4.96, 11.326], [3.978, 0.631, 5.706], [2.709, 4.539, 6.161], [8.805, 5.88, 10.271], [3.498, 8.304, 10.268], [3.137, 3.019, 6.459], [5.168, 0.045, 8.003], [8.206, 8.943, 8.33], [0.813, 9.971, 9.643], [0.126, 0.5, 6.088], [1.202, 4.577, 5.569], [2.591, 0.856, 7.875], [3.54, 3.681, 11.515], [9.595, 8.329, 7.751], [6.825, 8.054, 6.012], [4.801, 7.874, 11.076], [2.78, 1.459, 6.374], [4.246, 1.857, 9.907], [8.992, 4.563, 5.767], [8.153, 7.341, 15.114], [10.44, 6.802, 5.777], [2.391, 4.783, 14.173], [10.389, 5.257, 6.25], [7.73, 1.644, 15.587], [3.793, 6.082, 8.386], [7.525, 6.726, 12.32], [9.559, 3.517, 9.621], [4.779, 1.601, 16.222], [3.939, 5.173, 5.274], [8.042, 10.459, 7.764], [7.034, 8.044, 7.641], [0.086, 0.824, 7.701], [4.993, 6.322, 7.343], [9.786, 8.22, 6.136], [7.77, 4.099, 6.757], [8.149, 8.927, 9.935], [9.235, 4.966, 8.976], [4.854, 0.409, 9.536], [6.305, 4.276, 6.099], [5.329, 0.082, 6.38], [7.732, 5.369, 11.542], [7.97, 1.132, 6.652], [10.423, 5.112, 7.884], [2.097, 8.217, 11.13], [7.682, 1.327, 18.868], [9.939, 3.427, 20.108], [5.83, 6.909, 23.695], [10.011, 6.838, 20.153], [4.557, 3.354, 20.039], [7.602, 9.021, 18.815], [5.067, 10.406, 19.965], [4.925, 7.988, 17.756], [8.593, 1.658, 21.933], [1.873, 8.654, 23.321], [4.459, 10.406, 22.222], [0.629, 3.123, 15.501], [9.706, 3.408, 22.222], [5.66, 5.191, 19.643], [5.871, 5.152, 21.739], [10.057, 8.512, 18.213], [10.068, 1.743, 18.186], [8.017, 7.137, 16.714], [8.272, 6.904, 23.747], [3.02, 10.405, 23.746], [3.344, 5.156, 21.934], [8.733, 1.628, 14.291], [0.579, 6.907, 23.693], [1.937, 3.444, 19.697], [5.83, 3.405, 23.697], [0.622, 8.654, 21.736], [3.021, 3.405, 23.749], [1.872, 5.155, 23.321], [8.272, 10.405, 23.746], [7.125, 8.654, 23.323], [4.535, 9.082, 13.837], [1.873, 1.653, 23.322], [2.488, 8.453, 16.814], [0.621, 5.156, 21.735], [10.02, 10.415, 20.088], [0.868, 8.594, 19.684], [4.585, 6.914, 20.165], [3.343, 1.657, 21.933], [8.595, 8.655, 21.932], [8.592, 5.156, 21.931], [8.659, 7.072, 18.507], [1.982, 4.992, 17.661], [4.546, 5.123, 17.986], [1.89, 10.18, 19.097], [8.271, 3.407, 23.749], [5.871, 1.647, 21.739], [3.206, 6.718, 17.525], [0.62, 1.646, 21.737], [3.247, 3.441, 18.095], [6.127, 1.724, 15.327], [7.123, 1.654, 23.323], [5.794, 8.504, 19.502], [2.106, 10.398, 16.832], [0.736, 5.139, 19.47], [0.963, 1.57, 19.562], [8.708, 3.232, 18.43], [4.458, 3.406, 22.226], [5.912, 1.746, 19.586], [3.021, 6.905, 23.747], [5.871, 8.653, 21.739], [1.953, 6.946, 19.236], [9.709, 10.406, 22.22], [7.124, 5.155, 23.324], [3.343, 8.655, 21.932], [0.58, 3.407, 23.691], [4.458, 6.907, 22.222], [5.831, 10.406, 23.695], [0.58, 10.406, 23.693], [4.247, 0.06, 16.285], [9.042, 10.373, 18.099], [9.581, 5.143, 18.198], [9.709, 6.906, 22.22], [9.632, 3.992, 14.59], [2.239, 1.719, 17.871], [2.621, 9.583, 13.185], [8.067, 0.244, 16.326], [0.547, 3.002, 12.899], [7.028, 6.652, 19.552], [9.816, 2.46, 11.393], [3.281, 7.568, 8.834], [5.997, 7.932, 12.705], [3.933, 6.596, 15.456], [0.299, 9.739, 12.771], [4.963, 8.492, 15.715], [2.305, 7.477, 13.669], [7.032, 3.714, 19.393], [8.176, 3.009, 16.414], [10.443, 8.728, 11.092], [9.138, 8.54, 14.691], [1.772, 0.299, 14.809], [9.915, 10.303, 14.772], [0.102, 10.324, 16.646], [2.195, 2.825, 14.248], [5.039, 2.109, 17.78]]}, "structure_after_r2SCAN": {"cell_angstrom": [10.5, 10.5, 29.0], "elements": "O O O O Si O O Si O O O Si O O Si O O Si O O O O O O O O O O Si O Si O Si O O Si O Si O O O O Si O Si O O Si O O Si Si Si O O Si O O O O O Si Si O Si Si O Si Si Si O O O O O O O O O O O Hf Hf O Hf Hf O O O O O O O O O O O O O Hf O Hf O Hf O O O Hf O O O O Hf O O O O O Hf O Hf O Hf Hf Hf Hf Hf Hf Hf Hf O O O Hf Hf O O Hf O O O Hf O Hf Ce O Ce O O O Ce O Sc O O Sc O O O Ce O O Sc O Sc O", "tags": "1011110101001111001100110100100110001000100101010101011100000001010010011121111122212121112221212222221212111222111122121121111121221222222211121111111111111111111111", "positions_angstrom": [[1.67, 1.962, 10.002], [8.316, 8.392, 5.429], [4.52, 5.833, 12.626], [3.181, 1.389, 12.221], [3.128, 2.252, 10.857], [6.35, 4.666, 11.129], [6.318, 6.711, 5.251], [3.429, 6.164, 13.908], [1.421, 1.264, 5.505], [7.203, 9.446, 12.285], [6.534, 1.057, 5.93], [5.37, 5.598, 5.942], [6.248, 0.359, 10.28], [4.267, 5.408, 9.765], [7.524, 10.154, 10.934], [8.732, 4.128, 12.261], [9.181, 1.003, 5.571], [1.27, 0.757, 8.802], [9.499, 6.125, 14.158], [4.289, 2.668, 15.399], [0.269, 9.429, 5.705], [5.67, 9.144, 5.737], [7.162, 7.852, 14.552], [3.63, 9.978, 10.021], [2.613, 5.385, 7.546], [8.871, 0.526, 11.071], [7.86, 4.992, 8.107], [8.038, 2.604, 7.287], [4.732, 4.919, 11.254], [3.978, 0.631, 5.706], [2.709, 4.539, 6.161], [8.851, 5.892, 10.25], [3.405, 8.35, 10.222], [3.137, 3.019, 6.459], [5.168, 0.045, 8.003], [8.206, 8.943, 8.33], [0.733, 10.048, 9.71], [0.126, 0.5, 6.088], [1.202, 4.577, 5.569], [2.591, 0.856, 7.875], [3.634, 3.704, 11.463], [9.595, 8.329, 7.751], [6.825, 8.054, 6.012], [4.656, 8.027, 11.162], [2.78, 1.459, 6.374], [4.289, 1.928, 9.762], [8.992, 4.563, 5.767], [8.793, 7.553, 14.595], [10.44, 6.802, 5.777], [2.505, 4.853, 14.117], [10.389, 5.257, 6.25], [8.403, 1.782, 15.184], [3.793, 6.082, 8.386], [7.616, 6.641, 12.281], [9.55, 3.512, 9.65], [5.458, 1.642, 15.857], [3.939, 5.173, 5.274], [8.042, 10.459, 7.764], [7.034, 8.044, 7.641], [0.086, 0.824, 7.701], [4.993, 6.322, 7.343], [9.786, 8.22, 6.136], [7.77, 4.099, 6.757], [8.143, 8.936, 9.929], [9.235, 4.966, 8.976], [4.84, 0.44, 9.504], [6.305, 4.276, 6.099], [5.329, 0.082, 6.38], [7.87, 5.291, 11.51], [7.97, 1.132, 6.652], [10.423, 5.112, 7.884], [2.01, 8.253, 11.081], [8.372, 1.254, 18.435], [10.65, 3.366, 19.721], [6.563, 6.822, 23.325], [10.695, 6.752, 19.759], [5.272, 3.274, 19.678], [8.356, 8.95, 18.45], [5.814, 10.322, 19.584], [5.691, 7.898, 17.458], [9.325, 1.571, 21.563], [2.605, 8.568, 22.952], [5.192, 10.319, 21.852], [1.168, 2.851, 15.222], [10.439, 3.321, 21.852], [6.422, 5.106, 19.282], [6.604, 5.065, 21.369], [10.837, 8.461, 17.896], [10.78, 1.678, 17.812], [9.033, 7.497, 16.192], [9.005, 6.817, 23.378], [3.753, 10.318, 23.376], [4.076, 5.069, 21.564], [9.334, 1.774, 13.846], [1.312, 6.82, 23.324], [2.647, 3.396, 19.391], [6.563, 3.318, 23.327], [1.355, 8.567, 21.367], [3.753, 3.318, 23.38], [2.605, 5.068, 22.952], [9.004, 10.318, 23.376], [7.857, 8.567, 22.953], [4.865, 9.029, 13.746], [2.605, 1.566, 22.952], [3.326, 8.485, 16.609], [1.353, 5.069, 21.365], [10.714, 10.362, 19.715], [1.621, 8.537, 19.343], [5.345, 6.821, 19.802], [4.076, 1.57, 21.563], [9.327, 8.568, 21.563], [9.325, 5.07, 21.562], [9.439, 7.028, 18.017], [2.679, 4.94, 17.36], [5.268, 5.057, 17.65], [2.597, 10.164, 18.795], [9.004, 3.32, 23.379], [6.603, 1.56, 21.37], [3.941, 6.651, 17.284], [1.353, 1.56, 21.368], [3.956, 3.401, 17.812], [6.798, 1.762, 14.951], [7.856, 1.567, 22.954], [6.567, 8.421, 19.154], [2.796, 10.386, 16.543], [1.428, 5.076, 19.11], [1.654, 1.536, 19.222], [9.409, 3.15, 18.06], [5.19, 3.32, 21.856], [6.625, 1.673, 19.21], [3.753, 6.818, 23.377], [6.604, 8.566, 21.369], [2.673, 6.869, 18.956], [10.442, 10.319, 21.85], [7.856, 5.068, 22.954], [4.076, 8.568, 21.562], [1.313, 3.32, 23.321], [5.191, 6.82, 21.853], [6.563, 10.32, 23.325], [1.312, 10.319, 23.324], [4.943, 0.102, 15.999], [9.761, 10.304, 17.735], [10.29, 5.077, 17.747], [10.442, 6.819, 21.85], [10.482, 4.267, 14.408], [2.956, 1.688, 17.55], [3.06, 9.58, 12.91], [8.873, 0.382, 15.894], [0.977, 3.175, 12.63], [7.774, 6.538, 19.001], [9.946, 2.448, 11.445], [3.27, 7.567, 8.822], [6.125, 7.844, 12.607], [4.385, 6.516, 15.235], [0.745, 10.352, 12.541], [5.509, 8.58, 15.55], [2.593, 7.521, 13.596], [7.764, 3.598, 19.083], [8.842, 3.113, 16.047], [10.395, 8.961, 11.366], [9.666, 8.744, 13.838], [2.461, 0.39, 14.561], [10.525, 10.524, 14.496], [0.798, 10.18, 16.293], [2.701, 2.725, 13.973], [5.744, 2.129, 17.412]]}, "run_times": ["melt and quench of 2 cells with the learned potential PET-MAD, 64 runs (166 atoms): 2,159 to 4,455 s each on 4 vCPUs (AMD EPYC, Intel Xeon).", "r²SCAN relaxation, 127 runs (166 atoms): 387 to 5,953 s each on 16 vCPUs (AMD EPYC, Intel Xeon).", "HSE06 single point, 4 runs (166 atoms): 468 to 1,099 s each on 16 vCPUs (AMD EPYC, Intel Xeon)."]}